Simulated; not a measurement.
{"formula": "Nd(NO3)(SO4)·3H2O", "space_group": "P2_1/m", "property": "effective masses", "method": {"name": "r²SCAN+rVV10 without spin–orbit coupling or phonons, as the bare bands' conductivity masses, averaged over each edge's carriers at 300 K", "program": "Our DFT code and BoltzTraP2 26.3.1"}, "notes": ["A carrier's mass is the harmonic mean over directions.", "The distance to the next band is the least at one k-point, among the states within 0.1 eV of the edge.", "Real 4f levels, which are left out, can lie within the gap, and then take the place of a band edge.", "Values are capped at 50 mₑ. A heavier mass is only rough, and the interpolation's noise can make it far too light.", "Coordinates of k are in the reciprocal axes of the conventional cell.", "The remaining notes are on the crystal's structure and ground state.", "Nd is calculated as trivalent, with its 4f electrons held in the core, so their moment and levels are left out. Its PAW file is pslibrary's, regenerated with an added f projector that was set by agreement with VASP.", "The gap in r²SCAN+rVV10 is usually too narrow, but the 4f levels that are left out, above all Pr's and Tb's, can really lie inside a wide gap, and make the real one narrower still."], "caution": "Some of these results are doubtful; see the notes after them.", "structure": {"cell": {"a": 6.087, "b": 6.979, "c": 8.878, "beta": 93.68}, "sites": [["N", "2e", 0.1768, 0.25, 0.0234], ["H", "4f", 0.0264, 0.0516, 0.2737], ["H", "4f", 0.1027, 0.5844, 0.4058], ["H", "4f", 0.2755, 0.6366, 0.0561], ["Nd", "2e", 0.3487, 0.25, 0.7121], ["S", "2e", 0.4991, 0.25, 0.3807], ["O", "2e", 0.0778, 0.25, 0.1399], ["O", "2e", 0.2764, 0.25, 0.4403], ["O", "2e", 0.6555, 0.25, 0.5176], ["O", "2e", 0.6819, 0.25, 0.8851], ["O", "4f", 0.0232, 0.0491, 0.6612], ["O", "4f", 0.228, 0.0959, 0.9599], ["O", "4f", 0.4732, 0.5787, 0.7129]], "relaxed_in": "r²SCAN+rVV10", "starting_structure": "a calculated one from the Materials Project"}, "values": {"electron_mass_mₑ": 5.7, "electron_masses_by_direction_mₑ": {"along b": 2.6, "along a": 6.8, "normal to the ab plane": "over 50"}, "electron_density_of_states_mass_mₑ": 6.9, "effective_density_of_conduction_states_at_300_K_per_cm3": 4.6e+20, "conduction_bottom_at": "Γ", "distance_to_the_next_conduction_band_eV": 0.14, "hole_mass_mₑ": 8.5, "hole_masses_by_direction_mₑ": {"along b": 3.7, "at 17° from [10−1]": 16, "at 4° from [101]": 46}, "hole_density_of_states_mass_mₑ": 10, "effective_density_of_valence_states_at_300_K_per_cm3": 8.2e+20, "valence_top_at": "zone-boundary point k = (0.5, 0, −0.5)", "distance_to_the_next_valence_band_eV": 0.0}, "ground_state": {"method": "r²SCAN+rVV10", "program": "our DFT code", "energy_above_hull_meV_per_atom": 0, "magnetic_order_without_4f_moments": "none"}, "notes_on_the_results": {"notes": ["Electrons, whose edge lies at Γ: 2.62 mₑ along b, 6.79 along a and 1100 normal to the ab plane, with a harmonic mean of 5.65. Their density-of-states mass, with all bands and valleys, is 6.95 mₑ. At the edge's own wavevector, the next band lies 0.40 eV higher. Among the states within 0.1 eV of the edge, that vertical distance falls to about 0.14 eV."], "on_the_method": {"known_error": "We have no test on bands as narrow as its electrons' and holes', whose masses depend strongly on the functional, and whose real carriers often hop as small polarons."}}, "run_times": {"this_property": ["Our DFT code, r²SCAN+rVV10 single point with band energies, 6 runs (38 atoms, 24 k-points): from 6 s (bands at 2 k-points) to 41 s (bands at 320 k-points) on 16 vCPUs (AMD EPYC), summing to 2.1 min.", "BoltzTraP2, band interpolation and Boltzmann transport (38 atoms, 9 bands, 470 irreducible k-points): 7 s on 4 vCPUs (AMD EPYC).", "Together these used 34 vCPU-minutes."]}}